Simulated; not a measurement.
{"property": "migration barrier of a dopant or an impurity", "host": "GaSb", "host_structure": "zinc-blende", "guest": "Hf", "defect": "interstitial Hf", "charge": 1, "unpaired_electrons": 3, "choice_of_charge": "A rough first look in r²SCAN tried the charges +2, +1 and 0, and set aside 0, for which it had no lowest form that held its carriers. This one was taken as the lowest of the rest over part of the gap. It needn't be the stable one at a given Fermi level.", "definition": "The highest point of the lowest path that was found on which the guest can travel without end in at least one direction, counted from the defect's lowest form (a form is a relaxed local minimum), at a fixed charge and spin. As for diffusion in equilibrium, the path needn't pass through that form, though a guest that starts there has to get out of it first. The guest may take a host atom's site while that atom stays beside it (within 3.3 Å for the lowest form, unless the path has a lower one, and about 4.7 Å on the way, or 0.3 Å more in the larger cell). It leaves out the energy to form the defect, and any trapping at others.", "method": "Plane-wave PAW DFT in our DFT code, on the host's r²SCAN lattice, with the supercell fixed and all atoms free. Forms were relaxed from many starts and joined by climbing-image elastic bands, in r²SCAN at 420 eV, in 64 sites with 2×2×2 k-points. The search then went on from its low forms and hops in 128 sites with one mean-value k-point. In all it took 134 relaxations and 58 bands in r²SCAN. r²SCAN's barrier is from single points on the deciding structures, at 520 eV with 2×2×2 k-points. HSE06's adds to each of those the change from r²SCAN to HSE06 in the 64-site cell, where both relaxed the forms and the bands. HSE06 had no search of its own. The number of unpaired electrons was held, and a path on which it changes could be lower. A charged cell has a uniform background, and no correction, which would nearly cancel in a barrier. There is no zero-point, thermal, spin–orbit or added dispersion term.", "known_errors": "Against measured barriers of interstitials, r²SCAN missed 13 in covalent semiconductors, mostly silicon, by 0.11 eV on average (at worst 0.75 too low); 5 of H, Li and He in TiO₂, SnO₂ and In₂O₃ by 0.42 eV on average (at worst 1.15 too low); and 10 loosely measured ones, most in nitrides, by 0.43 eV on average (at worst 1.15 too low). HSE06 did about as well. None was of a halogen or in HfO₂, ZrO₂ or Al₂O₃, and a measured barrier can include trapping or be along a harder direction. The search can miss a lower form or path. A second one, with other random starts and twice the effort, moved 3 of 97 barriers by over 0.1 eV. VASP, on the same structures, came within 0.02 eV of 18 r²SCAN barriers of closed-shell defects in hosts with a gap, on average, and 0.11 at worst.", "doubts": ["Some of these results are doubtful; see the notes after them."], "migration_barrier_eV": {"r2SCAN": 1.57, "HSE06": 1.68}, "r2SCAN_barrier_is_for_travel": "in all three dimensions", "directions": {"about": "These are r²SCAN's as relaxed, and those by extent count from form A. Directions and planes are in the conventional cell, and stand for their equivalents, which together may span more dimensions than one path does. All but the lowest had a lighter search, and so are upper bounds.", "r2SCAN_barriers_by_extent_of_travel_eV": {"in all three dimensions": 1.59}}, "path": {"about": "Structures and energies here are r²SCAN's as relaxed, before the final single points, and energies count from form A. A letter stands for all of a form's copies by symmetry, and a hop may be taken either way. Up to five of the lowest forms are listed, with those on the path. Other atoms than those named may lie well off their sites.", "forms": {"A": {"r2SCAN_energy_eV": 0.0, "is": "Hf between the sites. Nearest to the guest are 4 Ga at 2.75 to 2.77 Å and 6 Sb at 3.13 to 3.14 Å."}, "B": {"r2SCAN_energy_eV": 1.06, "is": "Hf between the sites. Nearest to the guest are 3 Ga at 2.78 to 2.81 Å and 4 Sb at 2.83 to 2.99 Å."}, "C": {"r2SCAN_energy_eV": 1.13, "is": "Hf between the sites. Nearest to the guest are 3 Ga at 2.76 to 3.03 Å, 4 Sb at 2.78 to 2.89 Å and 2 Ga at 3.23 to 3.25 Å."}, "D": {"r2SCAN_energy_eV": 1.21, "is": "Hf on a site of Ga, with a displaced Ga atom 2.6 Å from it. Nearest to the guest are 1 Ga at 2.65 Å and 4 Sb at 2.79 to 2.80 Å."}, "E": {"r2SCAN_energy_eV": 1.21, "is": "Hf between the sites. Nearest to the guest are 4 Sb at 2.79 to 2.81 Å and 6 Ga at 3.11 to 3.15 Å."}}, "hops": [{"hop": 1, "between": ["A", "B"], "largest_moves": "Hf by 2.2 Å", "r2SCAN_energies_along_it_eV": [0.0, 0.18, 1.04, 1.59, 1.45, 1.16, 1.07], "is_the_highest": true, "its_moments_or_occupations_change_on_the_way": true}], "a_sequence_of_hops_that_repeats": [1, 1], "at_the_highest_saddle": "Nearest to the guest are 3 Ga at 2.71 to 2.76 Å and 3 Sb at 2.80 to 2.81 Å."}, "other_spins_with_energies_over_this_lowest_form": [{"unpaired_electrons": 1, "lowest_form_eV": {"r2SCAN": 0.16}, "top_of_its_path_eV": {"r2SCAN": 1.19}}], "r2SCAN_as_relaxed_by_sites_in_the_supercell_eV": {"64": 1.59, "128": 1.59, "64, for the larger cell's form and saddle": 1.59}, "structures": {"about": "The cells are the host's r²SCAN ones. The atoms are those within 4.5 Å of the guest, in Å from it, as r²SCAN relaxed them. The saddle needn't lie beside the lowest form.", "space_group": "F-43m (216)", "conventional_cell_ang": [[6.132, 0.0, 0.0], [0.0, 6.132, 0.0], [0.0, 0.0, 6.132]], "supercell_ang": [[0.0, 12.265, 12.265], [12.265, 0.0, 12.265], [12.265, 12.265, 0.0]], "lowest_form": ["Hf 0.00 0.00 0.00", "Ga 1.60 1.59 -1.58", "Ga 1.59 -1.58 1.59", "Ga -1.60 -1.59 -1.59", "Ga -1.59 1.60 1.61", "Sb 0.01 0.00 -3.13", "Sb 0.01 -3.13 0.00", "Sb 0.01 3.13 0.01", "Sb -3.13 0.01 0.01", "Sb 3.14 0.00 0.00", "Sb 0.01 0.00 3.14"], "highest_saddle": ["Hf 0.00 0.00 0.00", "Ga -0.81 0.81 2.46", "Ga -0.81 -2.46 -0.81", "Ga 2.50 0.82 -0.82", "Sb 0.87 2.55 0.77", "Sb 0.87 -0.77 -2.55", "Sb -2.57 -0.82 0.82", "Sb -2.23 2.25 -2.25", "Ga 2.29 -2.27 2.27", "Sb 0.79 -3.87 0.77", "Sb 0.79 -0.77 3.87", "Sb 3.90 -0.77 0.77", "Ga -3.91 0.80 -0.80", "Ga -0.77 3.92 -0.80", "Ga -0.77 0.80 -3.92"]}, "notes_on_the_results": {"doubts": ["If the spin changes on the way, to 1 unpaired electrons, the barrier in r²SCAN could be as low as 1.19 eV. The crossing between the spins wasn't calculated."]}, "warnings_in_any_run_including_those_set_aside": {"cutoff_below_recommended": "The cutoff of 420 eV is below the recommended 500 eV.", "changed_orbitals": "An atom's p, d or f electrons moved to other orbitals or atoms between two SCF runs.", "changed_spin": "The magnetic moment of an atom or the cell changed by 0.1 Bohr magnetons between two SCF runs.", "neb_electronic_states": "The barrier may be based on energies from two different electronic states.", "neb_end_point": "The last end point has a residual force of 0.226 eV/Å, so the barrier from this end point is underestimated.", "lost_moment": "An atom or the cell lost its initial magnetic moment.", "gap_may_close": "The band gap may be spurious or overestimated because this calculation uses exact exchange with too few k-points."}, "run_times": ["a first look at one charge, with several r²SCAN relaxations side by side, in our DFT code (65 atoms): 4,109 s on 16 vCPUs (AMD EPYC).", "a stretch of the search, which is many r²SCAN relaxations and elastic bands, in our DFT code, 14 runs (65 to 129 atoms): 1,639 to 7,124 s each on 32 vCPUs (AMD EPYC).", "r²SCAN single point, in our DFT code, 6 runs (65 atoms): 97 to 403 s each on 16 vCPUs (AMD EPYC).", "r²SCAN single point, at the higher cutoff and on the finer mesh, in our DFT code, 4 runs (129 atoms): 526 to 601 s each on 16 vCPUs (AMD EPYC).", "relaxations in r²SCAN and then in HSE06, in our DFT code, 2 runs (65 atoms): 601 to 1,018 s each on 16 vCPUs (AMD EPYC).", "elastic bands in r²SCAN and then in HSE06, with their ends' relaxations, in our DFT code, 3 runs (65 atoms): 1,720 to 4,209 s each on 32 vCPUs (AMD EPYC, Intel Xeon).", "HSE06 single point, in our DFT code (65 atoms): 1,010 s on 16 vCPUs (AMD EPYC).", "relaxations in r²SCAN and then in HSE06, in our DFT code, 2 runs (65 atoms): 705 to 1,685 s each on 32 vCPUs (AMD EPYC, Intel Xeon)."]}